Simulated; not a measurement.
{"formula": "LiTl2SbS4", "space_group": "I-4", "property": "effective masses", "method": {"name": "r²SCAN+rVV10 without spin–orbit coupling or phonons, as the bare bands' conductivity masses, averaged over each edge's carriers at 300 K", "program": "The DFT code and BoltzTraP2 26.3.1", "known_error": "In our tests against HSE06 with spin–orbit coupling, r²SCAN's mean masses were 8% off for the electrons of 12 semiconductors and 13% off for the holes of nine, which were mostly too light."}, "notes": ["A carrier's mass is the harmonic mean over directions.", "The distance to the next band is the least at one k-point, among the states within 0.1 eV of the edge.", "Spin–orbit coupling on its heavy atoms can change the masses markedly.", "Coordinates of k are in the reciprocal axes of the conventional cell.", "The remaining notes are on the crystal's structure and ground state.", "The gap in r²SCAN+rVV10 is typically 20 to 30% too narrow, by our tests."], "values": {"electron_mass_mₑ": 1.2, "electron_masses_by_direction_mₑ": {"in the ab plane": 1.8, "along c": 0.74}, "electron_density_of_states_mass_mₑ": 1.9, "effective_density_of_conduction_states_at_300_K_per_cm3": 6.8e+19, "conduction_bottom_at": "zone-boundary point k = (0.5, 0.5, 0.5)", "distance_to_the_next_conduction_band_eV": 0.98, "hole_mass_mₑ": 0.77, "hole_masses_by_direction_mₑ": {"in the ab plane": 0.73, "along c": 0.85}, "hole_density_of_states_mass_mₑ": 1.1, "effective_density_of_valence_states_at_300_K_per_cm3": 3.1e+19, "valence_top_at": "near k = (0, 0, 0.72)", "distance_to_the_next_valence_band_eV": 0.43}, "structure": {"cell": {"a": 7.291, "c": 7.956}, "sites": [["Li", "2a", 0, 0, 0], ["Tl", "2b", 0, 0, 0.5], ["Tl", "2c", 0, 0.5, 0.25], ["Sb", "2d", 0, 0.5, 0.75], ["S", "8g", 0.1539, 0.2734, 0.9053]], "relaxed_in": "r²SCAN+rVV10", "starting_structure": "a calculated one from the Alexandria database"}, "ground_state": {"method": "r²SCAN+rVV10", "program": "dft", "energy_above_hull_meV_per_atom": 34, "magnetic_order": "none"}, "run_times": {"this_property": ["r²SCAN+rVV10 single point with band energies (8 atoms, 4×4×4 k-mesh, bands at 42 k-points): 14 s on 4 vCPUs (Intel Xeon).", "r²SCAN+rVV10 single point with band energies, 4 runs (8 atoms, 4×4×4 k-mesh): from 6 s (bands at 270 k-points) to 16 s (bands at 320 k-points) on 16 vCPUs, summing to 46 s.", "BoltzTraP2, band interpolation and Boltzmann transport (8 atoms, 3 bands, 540 irreducible k-points): 5 s on 4 vCPUs (AMD EPYC).", "Together these used 14 vCPU-minutes."]}}